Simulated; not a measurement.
{"formula": "SrAu2Ge2", "space_group": "I4/mmm", "property": "surface energy and work function", "of": {"face": "(0 0 1)", "termination": "half a plane of Au, with Ge at 1.34 Å beneath it as cut"}, "method": {"name": "r²SCAN on a slab", "program": "dft", "known_error": "In our r²SCAN tests, work functions were 0.2 eV too low on average and up to 0.7 (37 faces of 16 crystals), and five elements' mean surface energies within 21% of measurement; compounds' are untested."}, "notes": ["The surface stress is rough: in our test on one face of a metal, it went from 0.8 to 1.9 N/m with the mesh and the thickness.", "The cut leaves half of one plane on each side, and a face that ends in a whole plane can have very different values.", "The cut breaks 19.3 Au–Ge (2.64 Å), 19.3 Sr–Au (3.45 Å) and 9.7 Au–Au (3.22 Å) bonds per nm², for the two new faces together.", "The slab is bare and stoichiometric. A learned potential (PET-OMat) chose its cut and starting positions, from which r²SCAN relaxed it. A reconstruction may have been missed, and no other thickness was tried.", "The values leave out spin–orbit coupling."], "structure": {"cell": {"a": 4.549, "c": 10.365}, "sites": [["Sr", "2a", 0, 0, 0], ["Au", "4d", 0, 0.5, 0.25], ["Ge", "4e", 0, 0, 0.3789]], "relaxed_in": "r²SCAN", "starting_structure": "a measured one from the Crystallography Open Database", "slab": {"atoms": 30, "thickness_A": 15.5, "surface_cell": {"a": 6.43, "b": 6.43, "gamma": 90.0}}}, "values": {"surface_energy_J_per_m2": 0.89, "work_function_eV": 4.66, "tensile_surface_stress_averaged_over_directions_N_per_m": 0.2, "outer_atoms_move_out_from_slab_middle_A": {"Au": -0.57}}, "ground_state": {"method": "r²SCAN", "program": "dft", "energy_above_hull_meV_per_atom": 0, "magnetic_order": "none"}, "notes_on_the_results": {"notes": ["Another cut of this face gives 1.01 J/m², as the mean of its two sides.", "Another cut of this face gives 0.98 J/m²."]}, "run_times": {"this_property": ["The learned potential PET-OMat, first guess at the structure, which DFT may not use (5 atoms): 10 s on 4 vCPUs (AMD EPYC).", "The learned potential PET-OMat, screening and relaxations of candidate slabs, 3 runs (at most 112 atoms): from 36 s (1 face) to 3.9 min (13 faces) on 16 vCPUs, summing to 5.2 min.", "r²SCAN relaxation in a fixed cell, 6 runs (cell with vacuum): from 24 s (15 atoms, 64 k-points, 5 steps) to 2.0 min (30 atoms, 64 k-points, 8 steps) on 16 vCPUs (AMD EPYC), summing to 7.5 min.", "r²SCAN single point, 7 runs: from 26 s (10 atoms, 960 k-points) to 93 s (30 atoms, 84 k-points, cell with vacuum) on 16 vCPUs, summing to 6.6 min.", "r²SCAN single point, 4 runs: from 43 s (5 atoms, 1,872 k-points) to 84 s (5 atoms, 2,016 k-points) on 4 vCPUs (AMD EPYC), summing to 4.0 min.", "Together these used 5.4 vCPU-hours.", "These runs were for 6 cuts of its faces together."]}}